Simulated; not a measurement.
{"formula": "Sr2In2O5", "space_group": "C2/m", "property": "point defect", "of": {"defect": "O vacancy", "site": ["O", "2a", 0, 0, 0]}, "method": {"name": "HSE06 supercell at one k-point, with the atoms held where r²SCAN left them after a search in PBEsol, and corrected for its size", "program": "VASP 6.6.1, with our DFT code for the band gap and the permittivities, and pydefect 0.10.1 for the correction", "known_error": "Seven anion vacancies' levels were 0.5 eV from measured ones on average."}, "notes": ["The remaining notes are on the crystal's structure and ground state.", "The gap of an oxide of Zn, Cd, In or tetravalent Sn in r²SCAN is often half the real one."], "caution": "Some of these results are doubtful; see the notes after them.", "values": {"host_band_gap_eV": 3.03, "stable_charges": null, "transition_levels": [{"charges": "+2/0", "above_valence_band_eV": null, "below_conduction_band_eV": null}]}, "structure": {"cell": {"a": 11.621, "b": 4.124, "c": 6.694, "beta": 123.84}, "sites": [["Sr", "4i", 0.3756, 0, 0.7252], ["In", "4i", 0.1117, 0, 0.8079], ["O", "2a", 0, 0, 0], ["O", "4i", 0.122, 0, 0.4998], ["O", "4i", 0.3497, 0, 0.0836]], "relaxed_in": "r²SCAN", "starting_structure": "a calculated one from the Alexandria database"}, "ground_state": {"method": "r²SCAN", "program": "our DFT code", "energy_above_hull_meV_per_atom": 87, "magnetic_order": "none"}, "notes_on_the_results": {"notes": ["Charges from +2 to 0 were calculated, in a supercell of 72 atoms whose images lie 10.6 Å apart. There, at one mean-value k-point, away from Γ, VASP relaxed seven defect structures with PBEsol, and then, with r²SCAN, the best at each charge that the defect held. A relaxation stops, often at its first step in the second functional, once it is predicted to gain under 4 meV more in the first or 8 meV in the second, and that gain is counted. One that runs out of steps may have up to 50 meV left. The size correction (after Kumagai and Oba) uses a static permittivity of 10.8 to 18.6 by axis. Of three sites it is on the one that is lowest at a charge of +2, by 0.86 and 0.97 eV in PBEsol. Its other charges were started only there, and on another site its levels may differ.", "VASP then ran HSE06 on two of the defect's structures and on the perfect cell, with the atoms held. Those are the states that were stable in r²SCAN or might become so, and the hybrid hasn't tested any other charge. The valence-band top is the perfect cell's highest level, moved by r²SCAN's step from its k-point to the true top, and the gap of 3.0 eV is HSE06's by our DFT code.", "As the Fermi level rises through the gap, the defect's charge seems to go from +2 to 0. (+2/0) isn't settled: at a charge of +1, the search for a trapped electron found only one that has at most a quarter of its orbital on any one atom, and whose depth this method can't give. Such a carrier can still be a small polaron that one atom shares with its neighbours. By r²SCAN or r²SCAN+rVV10, with the self-interaction taken out, most that we examined had over two thirds of their orbital on seven atoms. Whatever that state's energy, the charges +2 and 0 cross 2.86 eV above the valence-band top and 0.17 eV below the conduction-band bottom. The charge of 0 may not be stable at all, since the state at a charge of +1 may lie lower. No negative state was found to be stable in the gap.", "Counting from the valence-band top, the study from r²SCAN's energies, in the same gap, has (+2/0) unsettled at 2.80 eV. Not all of that study's levels are settled.", "At a charge of +2, its 2 nearest In (at first 2.28 Å away) move about 0.2 Å outwards, and its 4 nearest Sr (at first 2.60 Å away) move about 0.15 Å outwards. At a charge of 0, its 2 nearest In (at first 2.28 Å away) move by under 0.05 Å on average, and its 4 nearest Sr (at first 2.60 Å away) move about 0.1 Å outwards.", "No run was made at a negative charge, since the search stops where PBEsol shows no level of the defect's own for more electrons, so such a state isn't ruled out.", "HSE06 often makes so wide a gap too narrow, by a few tenths of an eV or, in the widest, by over 2 eV, so levels may lie further from one edge or both than is given, and one just inside the true gap may be missed.", "The remaining notes are on the crystal's structure and ground state.", "Another structure of this formula, a measured one (COD 2002271) in space group Ima2, lies 41 meV per atom below the crystal."]}, "run_times": {"this_property": ["Our DFT code, r²SCAN single point (9 atoms, 72 k-points): 4 s on 4 vCPUs (AMD EPYC).", "Our DFT code, HSE06 single point with band energies (9 atoms, 72 k-points, bands at 3 k-points): 80 s on 16 vCPUs (Intel Xeon).", "Our DFT code, r²SCAN single point with band energies (9 atoms, 135 k-points, bands at 4 k-points): 4 s on 4 vCPUs (AMD EPYC).", "Our DFT code, r²SCAN DFPT Γ-point phonons, permittivity and Born charges with their ground state (9 atoms, 120 k-points, further k-points of its own for the field's response): 32 s on 16 vCPUs (AMD EPYC).", "pydefect, finite-size charge corrections, 11 runs: 2 to 6 s each on 4 vCPUs (AMD EPYC), summing to 29 s.", "Its runs, timed or not, include those on the perfect crystal, and the semilocal search for the defect's structures."]}}